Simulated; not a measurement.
{"formula": "C12H22CaO14", "space_group": "C2", "property": "dielectric response", "method": {"name": "r²SCAN perturbation theory for the field, and r²SCAN+rVV10 finite displacements for the vibrations, at 0 K", "program": "dft"}, "notes": ["Harmonic stretches of bonds to H lie several per cent above the real ones.", "Any group that turns in the real crystal, and would add to the static permittivity, is held here in one orientation.", "The indices and the reflectance, at normal incidence, hold well below the gap and above the vibrations, and the polarisability is by Clausius and Mossotti's relation. A single permittivity is a mean over directions, and the single index and the reflectance follow from the mean electronic permittivity. The principal indices are listed lowest first, and the birefringence is their spread.", "Tensors have x along a and y in the plane of a and b, and a Born tensor is that of the atom at its site's listed position, with a row for each direction of the field. An element's sites are numbered in the structure's order.", "The listed frequencies are harmonic, at Γ and transverse, with each degenerate set given once. Stability away from Γ wasn't calculated.", "The static permittivity is for a cell that keeps its shape, so it leaves out any part from a piezoelectric strain.", "The remaining notes are on the crystal's structure and ground state.", "The gap in r²SCAN+rVV10 is typically 20 to 30% too narrow, by our tests."], "structure": {"cell": {"a": 15.56, "b": 5.747, "c": 8.988, "beta": 100.54}, "sites": [["Ca", "2a", 0, 0.0054, 0], ["H", "4c", 0.0144, 0.8849, 0.3705], ["H", "4c", 0.0817, 0.5431, 0.0877], ["H", "4c", 0.12, 0.743, 0.8236], ["H", "4c", 0.1151, 0.5696, 0.3626], ["H", "4c", 0.1289, 0.1958, 0.2562], ["H", "4c", 0.1209, 0.9739, 0.4608], ["H", "4c", 0.1163, 0.0625, 0.6648], ["H", "4c", 0.1882, 0.4134, 0.6168], ["H", "4c", 0.2116, 0.9058, 0.1873], ["H", "4c", 0.2242, 0.5286, 0.0865], ["H", "4c", 0.2491, 0.3587, 0.389], ["C", "4c", 0.0801, 0.9279, 0.3529], ["C", "4c", 0.118, 0.7177, 0.2863], ["C", "4c", 0.1201, 0.3129, 0.8392], ["C", "4c", 0.1472, 0.0753, 0.7844], ["C", "4c", 0.2122, 0.7623, 0.2681], ["C", "4c", 0.2467, 0.051, 0.7941], ["O", "4c", 0.064, 0.6771, 0.1435], ["O", "4c", 0.0716, 0.1215, 0.252], ["O", "4c", 0.0956, 0.3185, 0.9651], ["O", "4c", 0.1156, 0.9, 0.8698], ["O", "4c", 0.1248, 0.4842, 0.7541], ["O", "4c", 0.2354, 0.3399, 0.2788], ["O", "4c", 0.2382, 0.3301, 0.5885]], "relaxed_in": "r²SCAN+rVV10", "starting_structure": "a measured one from the Crystallography Open Database"}, "values": {"static_permittivity": 3.87, "electronic_permittivity": 2.51, "ionic_permittivity": 1.35, "refractive_index": 1.59, "principal_refractive_indices": [1.54, 1.597, 1.618], "birefringence": 0.078, "reflectance_below_the_gap": 0.051, "electronic_polarisability_Å3_per_formula_unit": 31.6, "static_permittivity_tensor": [[3.74, 0, -0.24], [0, 4.14, 0], [-0.24, 0, 3.72]], "electronic_permittivity_tensor": [[2.45, 0, -0.11], [0, 2.55, 0], [-0.11, 0, 2.54]], "born_charges_e": [{"site": "Ca", "mean": 2.4, "tensor": [[2.71, 0, 0.14], [0, 2.14, 0], [-0.18, 0, 2.35]]}, {"site": "H1", "mean": -0.03, "tensor": [[-0.17, -0.02, 0.04], [-0.03, -0.01, 0.04], [0.09, 0.04, 0.1]]}, {"site": "H2", "mean": 0.7, "tensor": [[0.46, -0.1, -0.15], [-0.11, 0.85, 0.44], [-0.22, 0.55, 0.79]]}, {"site": "H3", "mean": 0.79, "tensor": [[0.39, -0.08, 0.05], [-0.12, 1.69, 0.48], [0.04, 0.1, 0.3]]}, {"site": "H4", "mean": -0.05, "tensor": [[0.03, -0.03, -0.01], [-0.04, -0.05, 0.09], [0.01, 0.17, -0.12]]}, {"site": "H5", "mean": 0.61, "tensor": [[0.77, 0.34, 0.01], [0.48, 0.73, 0.09], [-0.02, 0.04, 0.33]]}, {"site": "H6", "mean": -0.01, "tensor": [[0.1, -0.01, -0.04], [0, 0, 0.04], [-0.14, -0.02, -0.12]]}, {"site": "H7", "mean": -0.04, "tensor": [[0.04, 0.01, -0.03], [-0.03, -0.03, 0.06], [-0.07, 0.02, -0.14]]}, {"site": "H8", "mean": 0.59, "tensor": [[0.77, -0.18, -0.36], [-0.07, 0.45, 0.02], [-0.38, 0.11, 0.55]]}, {"site": "H9", "mean": -0.01, "tensor": [[0.08, -0.02, -0.01], [-0.01, -0.03, 0.04], [-0.01, 0.09, -0.09]]}, {"site": "H10", "mean": 0.0, "tensor": [[0.06, -0.01, 0.02], [0.01, 0.03, 0.04], [0.04, 0, -0.09]]}, {"site": "H11", "mean": 0.58, "tensor": [[0.34, -0.04, -0.12], [-0.03, 0.33, -0.22], [-0.11, -0.08, 1.06]]}, {"site": "C1", "mean": 0.59, "tensor": [[0.32, -0.07, -0.07], [0.06, 0.88, -0.34], [0.06, -0.42, 0.57]]}, {"site": "C2", "mean": 0.56, "tensor": [[0.47, 0.21, 0.4], [0.14, 0.27, 0.06], [0.2, 0.13, 0.94]]}, {"site": "C3", "mean": 1.61, "tensor": [[0.86, -0.11, -1.15], [0.03, 1.82, -0.53], [-0.95, -0.42, 2.16]]}, {"site": "C4", "mean": 0.42, "tensor": [[0.4, 0.52, -0.09], [0.69, 0.43, -0.42], [0.03, -0.49, 0.43]]}, {"site": "C5", "mean": 0.45, "tensor": [[0.3, 0.01, 0.28], [0.11, 0.31, 0.22], [0.31, 0.25, 0.74]]}, {"site": "C6", "mean": 0.57, "tensor": [[0.45, -0.19, -0.3], [-0.41, 0.86, 0.42], [-0.14, 0.36, 0.39]]}, {"site": "O1", "mean": -1.13, "tensor": [[-0.89, 0.06, -0.27], [0.04, -1.06, -0.29], [-0.13, -0.37, -1.46]]}, {"site": "O2", "mean": -1.07, "tensor": [[-0.88, -0.15, -0.09], [-0.28, -1.31, 0.25], [0.04, 0.21, -1.01]]}, {"site": "O3", "mean": -1.48, "tensor": [[-1.2, -0.02, 0.84], [-0.16, -1.2, -0.06], [0.75, -0.26, -2.04]]}, {"site": "O4", "mean": -1.25, "tensor": [[-1.15, -0.26, 0.25], [-0.19, -1.79, 0.02], [0.21, 0.25, -0.79]]}, {"site": "O5", "mean": -1.4, "tensor": [[-0.84, -0.13, 0.54], [0.02, -2.1, 0.25], [0.38, 0.59, -1.27]]}, {"site": "O6", "mean": -1.1, "tensor": [[-1.01, -0.28, 0.24], [-0.31, -1.33, 0.46], [0.16, 0.27, -0.96]]}, {"site": "O7", "mean": -1.11, "tensor": [[-1.05, 0.15, -0.03], [0.09, -0.81, 0.33], [-0.05, 0.15, -1.46]]}], "infrared_active_frequencies_cm-1": [68, 81, 95, 99, 111, 112, 133, 137, 142, 143, 152, 167, 170, 173, 187, 195, 196, 209, 212, 241, 243, 249, 257, 261, 278, 284, 297, 299, 303, 312, 329, 336, 357, 370, 378, 383, 407, 422, 453, 458, 480, 481, 504, 509, 581, 581, 648, 656, 691, 699, 707, 712, 739, 743, 754, 757, 766, 774, 798, 804, 812, 826, 872, 876, 877, 882, 913, 916, 944, 956, 963, 964, 1005, 1021, 1039, 1040, 1070, 1071, 1087, 1099, 1113, 1118, 1123, 1124, 1129, 1133, 1222, 1223, 1235, 1238, 1260, 1261, 1279, 1282, 1285, 1293, 1297, 1298, 1340, 1342, 1356, 1359, 1375, 1377, 1385, 1391, 1395, 1399, 1410, 1412, 1416, 1422, 1450, 1451, 1457, 1462, 1469, 1475, 1475, 1479, 1620, 1627, 2989, 2989, 2993, 2994, 3013, 3014, 3022, 3023, 3058, 3060, 3067, 3068, 3114, 3117, 3328, 3332, 3353, 3353, 3391, 3394, 3474, 3482], "permittivity_that_each_adds": [0.01, 0.01, 0.01, 0.02, 0.16, 0.11, 0.01, 0.08, 0.03, 0.0, 0.01, 0.01, 0.02, 0.0, 0.02, 0.02, 0.01, 0.0, 0.01, 0.03, 0.01, 0.0, 0.0, 0.09, 0.0, 0.05, 0.04, 0.01, 0.0, 0.01, 0.0, 0.04, 0.0, 0.0, 0.0, 0.01, 0.02, 0.0, 0.01, 0.02, 0.0, 0.0, 0.01, 0.0, 0.0, 0.01, 0.01, 0.0, 0.02, 0.01, 0.01, 0.0, 0.01, 0.02, 0.01, 0.03, 0.0, 0.0, 0.01, 0.02, 0.0, 0.01, 0.01, 0.0, 0.02, 0.0, 0.01, 0.0, 0.0, 0.0, 0.0, 0.0, 0.02, 0.01, 0.01, 0.0, 0.0, 0.0, 0.02, 0.01, 0.0, 0.0, 0.0, 0.0, 0.0, 0.0, 0.0, 0.0, 0.01, 0.0, 0.0, 0.0, 0.01, 0.0, 0.0, 0.0, 0.0, 0.0, 0.0, 0.01, 0.0, 0.0, 0.0, 0.0, 0.0, 0.0, 0.0, 0.0, 0.0, 0.0, 0.0, 0.0, 0.0, 0.0, 0.01, 0.0, 0.0, 0.0, 0.0, 0.0, 0.02, 0.01, 0.0, 0.0, 0.0, 0.02, 0.0, 0.0, 0.01, 0.0, 0.0, 0.0, 0.0, 0.0, 0.0, 0.0, 0.01, 0.01, 0.0, 0.0, 0.01, 0.0, 0.0, 0.01], "other_optical_frequencies_cm-1": [], "highest_polar_longitudinal_frequency_cm-1": 3496}, "ground_state": {"method": "r²SCAN+rVV10", "program": "dft", "energy_above_hull_meV_per_atom": 182, "magnetic_order": "none"}, "notes_on_the_results": {"notes": ["Light that passes straight through the layers has indices of 1.564 and 1.597, which differ by 0.033.", "For a field straight across the layers the static permittivity is 3.72. Of the 1.35 that the ions add to the mean permittivity, 0.16 comes from the vibration at 111 cm⁻¹ (kinetic energy 73% O and 17% C). The polar vibrations' mean frequency, weighted by what each adds and taken over inverse squares, is 192 cm⁻¹. That leaves out those under 111 cm⁻¹, which together add only 0.05.", "The lowest optical vibration's kinetic energy is 63% O and 32% C, and the highest one's 94% H.", "The remaining notes are on the crystal's structure and ground state.", "Its volume ends 6% smaller than in the measured structure from which it began. The calculation leaves out thermal and zero-point expansion."], "on_the_method": {"known_error": "In our tests against measurements, in r²SCAN, electronic permittivities of main-group and closed-shell compounds were typically 4% too high (65 crystals), and static ones under 20 were 4% off (85, mostly measured at room temperature), but no tested crystal was molecular or hydrogen-bonded."}}, "run_times": {"this_property": ["r²SCAN+rVV10 finite-difference Γ-point phonons with their ground state (49 atoms, 30 k-points): 20 min on 16 vCPUs (Intel Xeon).", "r²SCAN DFPT permittivity and Born charges with their ground state (49 atoms, 30 k-points, further k-points of its own for the field's response): 50 s on 16 vCPUs (Intel Xeon).", "Together these used 5.5 vCPU-hours."]}}